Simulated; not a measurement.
{"formula": "InSbO4", "space_group": "Cmmm", "property": "elastic stiffness", "method": {"name": "r²SCAN, from the stresses under strains of about 1% with the atoms relaxed, at 0 K", "program": "dft", "known_error": "In our tests of r²SCAN on semiconductors and insulators without moments, the bulk modulus was typically 6% from the measured one (167 crystals), and the shear modulus 4%, mostly too high (57)."}, "notes": ["The constants are the independent ones, in Voigt's notation, with x along a and y in the plane of a and b.", "The first three moduli are a polycrystal's, as Hill's means of Reuss's and Voigt's bounds, and they give the sound speeds and the Debye temperature. The hydrostatic bulk modulus is a single crystal's, in the limit of zero pressure. The minimum conductivity is Cahill's estimate of what vibrations alone would carry in the same solid fully disordered, at high temperature, and isn't the crystal's.", "An elastically stable crystal can still have unstable vibrations.", "The values leave out spin–orbit coupling.", "The remaining notes are on the crystal's structure and ground state.", "The gap of an oxide of Zn, Cd, In or tetravalent Sn in r²SCAN is often half the real one."], "caution": "Some of these results are doubtful; see the notes after them.", "structure": {"cell": {"a": 6.657, "b": 6.964, "c": 3.187}, "sites": [["In", "2a", 0, 0, 0], ["Sb", "2c", 0.5, 0, 0.5], ["O", "4h", 0.2083, 0, 0.5], ["O", "4i", 0, 0.3173, 0]], "relaxed_in": "r²SCAN", "starting_structure": "a calculated one from the Open Quantum Materials Database"}, "values": {"bulk_modulus_GPa": 186, "shear_modulus_GPa": 84.1, "young_modulus_GPa": 219, "poisson_ratio": 0.3, "elastically_stable": true, "elastic_constants_GPa": {"C11": 458, "C12": 27.4, "C13": 160, "C22": 279, "C23": 115, "C33": 409, "C44": 64.9, "C55": 113, "C66": 31.9}, "density_g_per_cm3": 6.76, "hydrostatic_bulk_modulus_GPa": 177, "bulk_modulus_bounds_GPa": [177, 195], "shear_modulus_bounds_GPa": [69.9, 98.2], "universal_anisotropy_index": 2.1, "bulk_over_shear_modulus": 2.21, "young_moduli_along_x_y_z_GPa": [394, 246, 312], "linear_compressibilities_along_x_y_z_per_TPa": [1.68, 3.03, 0.93], "longitudinal_sound_speed_km_per_s": 6.64, "transverse_sound_speed_km_per_s": 3.53, "mean_sound_speed_km_per_s": 3.94, "debye_temperature_K": 508, "minimum_lattice_thermal_conductivity_W_per_m_K": 1.4}, "measured": ["Measured on InSbO4 (monoclinic): density 6.89 g/cm³.", "Measured on InSbO4 (tetragonal, P42/mnm): density 6.89 g/cm³ (calculated from lattice parameters)."], "ground_state": {"method": "r²SCAN", "program": "dft", "energy_above_hull_meV_per_atom": 24, "magnetic_order": "none"}, "notes_on_the_results": {"notes": ["The crystal is so anisotropic that its polycrystal's shear modulus, and what follows from that, is only a rough guide.", "The remaining notes are on the crystal's structure and ground state.", "The crystal lies 24 meV per atom above another structure of this formula, one from Alexandria in space group P2_1/c."]}, "run_times": {"this_property": ["r²SCAN relaxation in a fixed cell for the elastic constants, 7 runs (6 atoms, 252 k-points): from 7 s (1 step) to 19 s (5 steps) on 4 vCPUs, summing to 91 s."]}}